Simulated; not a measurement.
{"formula": "MnNi3", "space_group": "P6_3/mmc", "property": "magnetic moments under pressure", "method": {"name": "r²SCAN, from cells of slightly less and more volume with the shape and atoms relaxed, at 0 K", "program": "dft", "known_error": "In our tests of r²SCAN on three strongly magnetic metals, the net moment's fall with pressure was within 12% of the measured one in two of them, but three times too small in YFe₂, and in 29 crystals whose d ln m/d ln V was 1 or more, another meta-GGA found no magnetic order in half, and typically differed by a factor of two in the rest."}, "notes": ["The remaining notes are on the crystal's structure and ground state.", "r²SCAN can give a metal moments that are too large, or that the real one lacks, and can choose the wrong order."], "values": {"log_moment_slope_with_log_volume": 0.69, "hydrostatic_bulk_modulus_GPa": 176}, "structure": {"cell": {"a": 5.036, "c": 4.093}, "sites": [["Mn", "2c", "1/3", "2/3", 0.25], ["Ni", "6h", 0.837, 0.674, 0.25]], "relaxed_in": "r²SCAN", "starting_structure": "a calculated one from the Alexandria database"}, "ground_state": {"method": "r²SCAN", "program": "dft", "energy_above_hull_meV_per_atom": 32, "magnetic_order": "ferromagnetic"}, "notes_on_the_results": {"notes": ["With 2% less and more volume (steps of 0.02 in ln V), and the shape and atoms relaxed, in the same magnetic order, the pressure changes by +3.70 and −3.33 GPa, which is a bulk modulus of 176 GPa. Each 1% of volume changes a by 0.36% and c by 0.29%.", "The integral of the spin density's size, which is 1.62 μB per atom, changes by −1.34% when squeezed and by +1.44% when stretched, so d ln m/d ln V is 0.69. The net moment changes by −0.083 and +0.090 μB per formula unit.", "The remaining notes are on the crystal's structure and ground state.", "The crystal lies 32 meV per atom above another structure of this formula, a measured one (COD 1523338) in space group Pm-3m."]}, "run_times": {"this_property": ["r²SCAN relaxation in a fixed cell, 7 runs (8 atoms, 1,200 k-points, spin-polarised): from 16 s to 33 s (both of those: 1 step) on 16 vCPUs (Intel Xeon), summing to 2.6 min."]}}